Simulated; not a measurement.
{"formula": "Na3BeAlSi2O8", "space_group": "P2_12_12", "property": "infrared spectrum", "method": {"name": "r²SCAN, from the harmonic vibrations at Γ and the Born charges", "program": "dft", "known_error": "In our tests of r²SCAN on 200 measured infrared and Raman lines of 41 crystals, half of the frequencies were within 1.6% and nine in ten within 7%, soft ones worst, but no intensity was compared with a measurement."}, "notes": ["By symmetry, the optical modes are 21A, seen in Raman spectra alone; and 20B1 + 23B2 + 23B3, seen in both Raman and infrared spectra.", "Only a few kinds of bond are examined in naming a mode's motion, so it may also stretch others.", "The lines are at their harmonic, transverse frequencies. Stability away from Γ wasn't calculated. Intensities are areas, averaged over directions and for a mole of the formula as it's written. A relative one has the largest as 100, and is null where symmetry forbids the line. Brackets give the direction of the field that is absorbed. Only the main shares of the kinetic energy are given.", "The remaining notes are on the crystal's structure and ground state.", "The gap in r²SCAN is typically 20 to 30% too narrow, by our tests."], "structure": {"cell": {"a": 6.843, "b": 7.173, "c": 7.282}, "sites": [["Na", "2a", 0, 0, 0.0332], ["Na", "4c", 0.2488, 0.213, 0.6765], ["Be", "2a", 0, 0, 0.4319], ["Al", "2b", 0, 0.5, 0.9648], ["Si", "4c", 0.2359, 0.8025, 0.7402], ["O", "4c", 0.0438, 0.6975, 0.8291], ["O", "4c", 0.0822, 0.1638, 0.2928], ["O", "4c", 0.174, 0.914, 0.5573], ["O", "4c", 0.2036, 0.4607, 0.1048]], "relaxed_in": "r²SCAN", "starting_structure": "a calculated one from the Materials Project"}, "values": {"infrared_active_lines": 66, "strongest_line_cm-1": 947, "its_intensity_km_per_mol": 1555, "total_intensity_km_per_mol": 9057, "highest_polar_longitudinal_frequency_cm-1": 1121, "lines": [{"frequency_cm-1": 99, "symmetry": "B2 (∥ b)", "relative_intensity": 2, "raman_active": true, "kinetic_energy": "O 53%, Na 35%"}, {"frequency_cm-1": 99, "symmetry": "B3 (∥ a)", "relative_intensity": 0, "raman_active": true, "kinetic_energy": "Na 64%, O 33%"}, {"frequency_cm-1": 110, "symmetry": "B3 (∥ a)", "relative_intensity": 0, "raman_active": true, "kinetic_energy": "O 82%"}, {"frequency_cm-1": 114, "symmetry": "A", "relative_intensity": null, "raman_active": true, "kinetic_energy": "O 67%"}, {"frequency_cm-1": 116, "symmetry": "B1 (∥ c)", "relative_intensity": 0, "raman_active": true, "kinetic_energy": "Na 54%, O 36%"}, {"frequency_cm-1": 118, "symmetry": "B2 (∥ b)", "relative_intensity": 0, "raman_active": true, "kinetic_energy": "O 52%, Na 35%"}, {"frequency_cm-1": 137, "symmetry": "A", "relative_intensity": null, "raman_active": true, "kinetic_energy": "Na 89%"}, {"frequency_cm-1": 139, "symmetry": "B2 (∥ b)", "relative_intensity": 0, "raman_active": true, "kinetic_energy": "O 53%, Na 35%"}, {"frequency_cm-1": 145, "symmetry": "B3 (∥ a)", "relative_intensity": 2, "raman_active": true, "kinetic_energy": "Na 49%, O 36%"}, {"frequency_cm-1": 152, "symmetry": "B2 (∥ b)", "relative_intensity": 0, "raman_active": true, "kinetic_energy": "Na 73%, O 20%"}, {"frequency_cm-1": 169, "symmetry": "B3 (∥ a)", "relative_intensity": 1, "raman_active": true, "kinetic_energy": "Na 91%"}, {"frequency_cm-1": 172, "symmetry": "A", "relative_intensity": null, "raman_active": true, "kinetic_energy": "Na 89%"}, {"frequency_cm-1": 174, "symmetry": "B1 (∥ c)", "relative_intensity": 4, "raman_active": true, "kinetic_energy": "Na 79%"}, {"frequency_cm-1": 181, "symmetry": "B2 (∥ b)", "relative_intensity": 4, "raman_active": true, "kinetic_energy": "Na 70%, O 22%"}, {"frequency_cm-1": 186, "symmetry": "B3 (∥ a)", "relative_intensity": 5, "raman_active": true, "kinetic_energy": "Na 43%, O 42%"}, {"frequency_cm-1": 191, "symmetry": "B2 (∥ b)", "relative_intensity": 0, "raman_active": true, "kinetic_energy": "Na 74%, O 21%"}, {"frequency_cm-1": 203, "symmetry": "B3 (∥ a)", "relative_intensity": 0, "raman_active": true, "kinetic_energy": "Na 58%, O 34%"}, {"frequency_cm-1": 205, "symmetry": "B1 (∥ c)", "relative_intensity": 0, "raman_active": true, "kinetic_energy": "Na 52%, O 42%"}, {"frequency_cm-1": 208, "symmetry": "A", "relative_intensity": null, "raman_active": true, "kinetic_energy": "Na 56%, O 31%"}, {"frequency_cm-1": 214, "symmetry": "B1 (∥ c)", "relative_intensity": 0, "raman_active": true, "kinetic_energy": "O 46%, Na 43%"}, {"frequency_cm-1": 222, "symmetry": "A", "relative_intensity": null, "raman_active": true, "kinetic_energy": "Na 87%"}, {"frequency_cm-1": 225, "symmetry": "B3 (∥ a)", "relative_intensity": 0, "raman_active": true, "kinetic_energy": "Na 42%, O 39%"}, {"frequency_cm-1": 238, "symmetry": "B1 (∥ c)", "relative_intensity": 4, "raman_active": true, "kinetic_energy": "O 54%, Na 39%"}, {"frequency_cm-1": 242, "symmetry": "B2 (∥ b)", "relative_intensity": 3, "raman_active": true, "kinetic_energy": "O 50%, Na 46%"}, {"frequency_cm-1": 243, "symmetry": "A", "relative_intensity": null, "raman_active": true, "kinetic_energy": "O 74%"}, {"frequency_cm-1": 257, "symmetry": "B3 (∥ a)", "relative_intensity": 2, "raman_active": true, "kinetic_energy": "Na 56%, O 36%"}, {"frequency_cm-1": 266, "symmetry": "B1 (∥ c)", "relative_intensity": 0, "raman_active": true, "kinetic_energy": "Na 52%, O 40%"}, {"frequency_cm-1": 270, "symmetry": "A", "relative_intensity": null, "raman_active": true, "kinetic_energy": "O 46%, Na 22%, Al 17%"}, {"frequency_cm-1": 274, "symmetry": "B2 (∥ b)", "relative_intensity": 5, "raman_active": true, "kinetic_energy": "Na 61%, O 28%"}, {"frequency_cm-1": 288, "symmetry": "B1 (∥ c)", "relative_intensity": 2, "raman_active": true, "kinetic_energy": "O 67%, Na 21%"}, {"frequency_cm-1": 295, "symmetry": "B2 (∥ b)", "relative_intensity": 0, "raman_active": true, "kinetic_energy": "O 58%, Si 24%"}, {"frequency_cm-1": 299, "symmetry": "B3 (∥ a)", "relative_intensity": 2, "raman_active": true, "kinetic_energy": "O 66%, Na 19%"}, {"frequency_cm-1": 299, "symmetry": "A", "relative_intensity": null, "raman_active": true, "kinetic_energy": "O 68%, Si 24%"}, {"frequency_cm-1": 306, "symmetry": "B3 (∥ a)", "relative_intensity": 3, "raman_active": true, "kinetic_energy": "O 53%, Na 33%"}, {"frequency_cm-1": 320, "symmetry": "A", "relative_intensity": null, "raman_active": true, "kinetic_energy": "O 82%, Si 15%"}, {"frequency_cm-1": 320, "symmetry": "B1 (∥ c)", "relative_intensity": 0, "raman_active": true, "kinetic_energy": "O 64%, Na 26%"}, {"frequency_cm-1": 332, "symmetry": "B2 (∥ b)", "relative_intensity": 2, "raman_active": true, "kinetic_energy": "O 56%, Na 20%, Al 18%"}, {"frequency_cm-1": 349, "symmetry": "B3 (∥ a)", "relative_intensity": 0, "raman_active": true, "kinetic_energy": "O 64%, Al 26%"}, {"frequency_cm-1": 350, "symmetry": "A", "relative_intensity": null, "raman_active": true, "kinetic_energy": "O 58%, Na 20%"}, {"frequency_cm-1": 351, "symmetry": "B1 (∥ c)", "relative_intensity": 0, "raman_active": true, "kinetic_energy": "O 70%, Si 23%"}, {"frequency_cm-1": 357, "symmetry": "B2 (∥ b)", "relative_intensity": 2, "raman_active": true, "kinetic_energy": "O 86%"}, {"frequency_cm-1": 375, "symmetry": "B3 (∥ a)", "relative_intensity": 0, "raman_active": true, "kinetic_energy": "O 68%, Si 18%"}, {"frequency_cm-1": 379, "symmetry": "B2 (∥ b)", "relative_intensity": 1, "raman_active": true, "kinetic_energy": "O 72%, Al 16%"}, {"frequency_cm-1": 393, "symmetry": "B2 (∥ b)", "relative_intensity": 0, "raman_active": true, "kinetic_energy": "O 59%, Al 22%"}, {"frequency_cm-1": 393, "symmetry": "A", "relative_intensity": null, "raman_active": true, "kinetic_energy": "O 81%"}, {"frequency_cm-1": 409, "symmetry": "B1 (∥ c)", "relative_intensity": 4, "raman_active": true, "kinetic_energy": "O 93%"}, {"frequency_cm-1": 412, "symmetry": "A", "relative_intensity": null, "raman_active": true, "kinetic_energy": "O 92%"}, {"frequency_cm-1": 418, "symmetry": "B3 (∥ a)", "relative_intensity": 0, "raman_active": true, "kinetic_energy": "O 67%"}, {"frequency_cm-1": 441, "symmetry": "B2 (∥ b)", "relative_intensity": 2, "raman_active": true, "kinetic_energy": "O 74%, Si 16%"}, {"frequency_cm-1": 441, "symmetry": "B3 (∥ a)", "relative_intensity": 0, "raman_active": true, "kinetic_energy": "O 73%, Si 16%"}, {"frequency_cm-1": 454, "symmetry": "B1 (∥ c)", "relative_intensity": 3, "raman_active": true, "kinetic_energy": "O 79%"}, {"frequency_cm-1": 467, "symmetry": "A", "relative_intensity": null, "raman_active": true, "kinetic_energy": "O 77%"}, {"frequency_cm-1": 472, "symmetry": "A", "relative_intensity": null, "raman_active": true, "kinetic_energy": "O 87%"}, {"frequency_cm-1": 487, "symmetry": "B1 (∥ c)", "relative_intensity": 31, "raman_active": true, "kinetic_energy": "O 71%, Al 20%"}, {"frequency_cm-1": 510, "symmetry": "B2 (∥ b)", "relative_intensity": 34, "raman_active": true, "kinetic_energy": "O 67%, Si 23%"}, {"frequency_cm-1": 525, "symmetry": "B3 (∥ a)", "relative_intensity": 22, "raman_active": true, "kinetic_energy": "O 72%, Si 18%"}, {"frequency_cm-1": 550, "symmetry": "B1 (∥ c)", "relative_intensity": 11, "raman_active": true, "kinetic_energy": "O 58%, Si 37%"}, {"frequency_cm-1": 571, "symmetry": "B1 (∥ c)", "relative_intensity": 0, "raman_active": true, "kinetic_energy": "O 59%, Si 39%"}, {"frequency_cm-1": 598, "symmetry": "B2 (∥ b)", "relative_intensity": 14, "raman_active": true, "kinetic_energy": "O 32%, Be 32%, Al 28%"}, {"frequency_cm-1": 609, "symmetry": "A", "relative_intensity": null, "raman_active": true, "kinetic_energy": "O 66%, Si 32%"}, {"frequency_cm-1": 617, "symmetry": "B3 (∥ a)", "relative_intensity": 15, "raman_active": true, "kinetic_energy": "O 37%, Al 29%, Be 25%"}, {"frequency_cm-1": 643, "symmetry": "B1 (∥ c)", "relative_intensity": 5, "raman_active": true, "kinetic_energy": "O 52%, Be 21%"}, {"frequency_cm-1": 677, "symmetry": "B3 (∥ a)", "relative_intensity": 0, "raman_active": true, "kinetic_energy": "Al 30%, Si 26%, O 23%"}, {"frequency_cm-1": 682, "symmetry": "A", "relative_intensity": null, "raman_active": true, "kinetic_energy": "Al 39%, Si 33%, O 25%"}, {"frequency_cm-1": 694, "symmetry": "B2 (∥ b)", "relative_intensity": 1, "raman_active": true, "kinetic_energy": "Al 39%, O 30%, Si 26%"}, {"frequency_cm-1": 727, "symmetry": "B2 (∥ b)", "relative_intensity": 7, "raman_active": true, "kinetic_energy": "Be 55%, O 24%", "motion": "stretches Be–O"}, {"frequency_cm-1": 730, "symmetry": "B3 (∥ a)", "relative_intensity": 0, "raman_active": true, "kinetic_energy": "Be 37%, O 30%, Al 18%"}, {"frequency_cm-1": 731, "symmetry": "B1 (∥ c)", "relative_intensity": 21, "raman_active": true, "kinetic_energy": "Be 55%, O 22%", "motion": "stretches Be–O"}, {"frequency_cm-1": 744, "symmetry": "A", "relative_intensity": null, "raman_active": true, "kinetic_energy": "Be 70%, O 22%", "motion": "stretches Be–O"}, {"frequency_cm-1": 748, "symmetry": "B3 (∥ a)", "relative_intensity": 25, "raman_active": true, "kinetic_energy": "Be 70%, O 17%", "motion": "stretches Be–O"}, {"frequency_cm-1": 756, "symmetry": "B2 (∥ b)", "relative_intensity": 10, "raman_active": true, "kinetic_energy": "Be 62%, O 20%", "motion": "stretches Be–O"}, {"frequency_cm-1": 901, "symmetry": "A", "relative_intensity": null, "raman_active": true, "kinetic_energy": "O 72%, Si 23%", "motion": "stretches Si–O"}, {"frequency_cm-1": 904, "symmetry": "B3 (∥ a)", "relative_intensity": 48, "raman_active": true, "kinetic_energy": "O 73%, Si 23%", "motion": "stretches Si–O"}, {"frequency_cm-1": 908, "symmetry": "B2 (∥ b)", "relative_intensity": 56, "raman_active": true, "kinetic_energy": "O 73%, Si 24%", "motion": "stretches Si–O"}, {"frequency_cm-1": 945, "symmetry": "B2 (∥ b)", "relative_intensity": 0, "raman_active": true, "kinetic_energy": "O 64%, Si 35%", "motion": "stretches Si–O"}, {"frequency_cm-1": 947, "symmetry": "B1 (∥ c)", "relative_intensity": 100, "raman_active": true, "kinetic_energy": "O 68%, Si 30%", "motion": "stretches Si–O"}, {"frequency_cm-1": 949, "symmetry": "B3 (∥ a)", "relative_intensity": 10, "raman_active": true, "kinetic_energy": "O 67%, Si 31%", "motion": "stretches Si–O"}, {"frequency_cm-1": 955, "symmetry": "A", "relative_intensity": null, "raman_active": true, "kinetic_energy": "O 99%", "motion": "stretches Si–O"}, {"frequency_cm-1": 964, "symmetry": "B3 (∥ a)", "relative_intensity": 37, "raman_active": true, "kinetic_energy": "O 67%, Si 27%", "motion": "stretches Si–O"}, {"frequency_cm-1": 978, "symmetry": "B2 (∥ b)", "relative_intensity": 18, "raman_active": true, "kinetic_energy": "O 78%", "motion": "stretches Si–O"}, {"frequency_cm-1": 992, "symmetry": "B1 (∥ c)", "relative_intensity": 2, "raman_active": true, "kinetic_energy": "O 82%", "motion": "stretches Si–O and Be–O"}, {"frequency_cm-1": 993, "symmetry": "A", "relative_intensity": null, "raman_active": true, "kinetic_energy": "O 59%, Si 41%", "motion": "stretches Si–O"}, {"frequency_cm-1": 995, "symmetry": "B2 (∥ b)", "relative_intensity": 32, "raman_active": true, "kinetic_energy": "O 64%, Si 34%", "motion": "stretches Si–O"}, {"frequency_cm-1": 998, "symmetry": "B1 (∥ c)", "relative_intensity": 0, "raman_active": true, "kinetic_energy": "O 72%, Si 27%", "motion": "stretches Si–O"}, {"frequency_cm-1": 999, "symmetry": "B3 (∥ a)", "relative_intensity": 10, "raman_active": true, "kinetic_energy": "O 74%, Si 16%", "motion": "stretches Si–O"}, {"frequency_cm-1": 1051, "symmetry": "A", "relative_intensity": null, "raman_active": true, "kinetic_energy": "O 69%, Si 31%", "motion": "stretches Si–O"}, {"frequency_cm-1": 1098, "symmetry": "B1 (∥ c)", "relative_intensity": 9, "raman_active": true, "kinetic_energy": "O 64%, Si 35%", "motion": "stretches Si–O"}]}, "ground_state": {"method": "r²SCAN", "program": "dft", "energy_above_hull_meV_per_atom": 0, "magnetic_order": "none"}, "notes_on_the_results": {"notes": ["The Born charges, as means over directions and each element's atoms, are 1.05 for Na, 1.97 for Be, 2.62 for Al, 2.96 for Si and −1.71 for O. A line's dipole needn't follow from the mean Born charges, since their principal values run from −2.58 to −1.19 for O."]}, "run_times": {"this_property": ["r²SCAN DFPT Γ-point phonons, permittivity and Born charges with their ground state (30 atoms, 36 k-points, further k-points of its own for the field's response): 85 s on 16 vCPUs (AMD EPYC)."]}}